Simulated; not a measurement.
{"formula": "Ag3Cu3P2S8", "space_group": "P1", "property": "band gap's change with temperature", "method": {"name": "the non-adiabatic theory of Allen, Heine and Cardona, with r²SCAN's electrons and harmonic phonons from displaced atoms in a supercell, and a learned potential's thermal expansion", "program": "VASP 6.6.1, with our DFT code for the Born charges, the electronic permittivity and the expansion's effect on the gap; UPET 0.3.1 for the learned potentials; phonopy 4.13.0 to test the phonons; and our own scripts for the force constants, the longest polar waves, Fröhlich's estimate and the expansion", "known_error": "In our tests on tetrahedral group IV, III–V and II–VI semiconductors, 12 slopes near 300 K were typically 12% off measurement, mostly too gentle, and 15 zero-point shifts 40% off (most against the values in Miglio et al., arXiv:2011.12765), mostly too large in size, but other crystals may err far more: in LiH the method missed nearly all of the gap's measured fall from 0 to 300 K."}, "notes": ["Each shift, and each change of the cell, is from the static crystal, whose atoms are at rest. A band edge's shift is positive upward in energy. The edges' wave vectors are the ground state's, and a real or warm crystal may order its valleys otherwise. Excitons, spin–orbit coupling and the phonons' anharmonicity are left out.", "The thermal expansion is by the quasi-harmonic approximation to first order, in the learned potential PET-OMAD, on a structure that the potential relaxed and DFT didn't. Its strains are put on the cell that is given, and DFT gives their effect on the gap.", "Such potentials' expansions are typically 10 to 20% off measurement, and sometimes far more, and they often err on which axis expands more.", "The phonons were calculated in one supercell, of 64 atoms and with one wave vector for its electrons, and interpolated to a mesh of 12×12×10, with a correction for longer polar waves.", "The interpolation has the atoms' dipoles but not their quadrupoles, which overstates the piezoelectric coupling to sound, and can steepen the gap's fall by a few hundredths of a meV/K.", "Fröhlich's binding, αħω, is what the field of the polar phonons alone would give a carrier at its band edge, and is only for comparison. Its mass is the square of the mean of √m over directions and over the edge's bands, a polar phonon's energy from the edge.", "A band edge's k is in the reciprocal vectors of the cell that is given.", "The gap at 300 K is the ground state's gap plus the shift, so it has that gap's error.", "The remaining notes are on the crystal's structure and ground state.", "r²SCAN puts Cu's and Ag's filled d levels too high, so such a compound's gap is typically 0.6 to 1.1 eV too narrow, and can close."], "structure": {"cell": {"a": 6.261, "b": 6.365, "c": 7.705, "alpha": 89.59, "beta": 89.63, "gamma": 89.48}, "sites": [["Ag", "1a", 0, 0, 0], ["Ag", "1a", 0.0079, 0.474, 0.7398], ["Ag", "1a", 0.4834, 0.2983, 0.4914], ["Cu", "1a", 0.0023, 0.4863, 0.2464], ["Cu", "1a", 0.4877, 0.8577, 0.7512], ["Cu", "1a", 0.494, 0.8416, 0.2468], ["P", "1a", 0.4944, 0.3482, 0.0019], ["P", "1a", 0.9805, 0.974, 0.4919], ["S", "1a", 0.313, 0.9351, 0.4967], ["S", "1a", 0.3624, 0.5026, 0.2161], ["S", "1a", 0.4001, 0.0326, 1.0012], ["S", "1a", 0.4005, 0.5022, 0.7772], ["S", "1a", 0.821, 0.363, 0.0141], ["S", "1a", 0.8521, 0.8471, 0.7159], ["S", "1a", 0.859, 0.8161, 0.278], ["S", "1a", 0.8894, 0.2846, 0.4752]], "relaxed_in": "r²SCAN", "starting_structure": "a calculated one from the Materials Project"}, "values": {"slope_at_300_K_meV_per_K": -0.34, "zero_point_shift_meV": -115, "shift_at_300_K_meV": -166, "change_from_0_to_300_K_meV": -51, "band_gap_at_300_K_in_r²SCAN_eV": 1.29, "by_vibrations_at_a_fixed_lattice": {"slope_at_300_K_meV_per_K": -0.24, "zero_point_shift_meV": -90, "shift_at_300_K_meV": -124}, "by_thermal_expansion": {"slope_at_300_K_meV_per_K": -0.1, "zero_point_shift_meV": -25, "shift_at_300_K_meV": -43}, "valence_edge_at_a_fixed_lattice": {"at": "the zone-boundary point k = (0, 0.5, 0)", "slope_at_300_K_meV_per_K": 0.0, "zero_point_shift_meV": 24, "shift_at_300_K_meV": 18}, "conduction_edge_at_a_fixed_lattice": {"at": "Γ", "slope_at_300_K_meV_per_K": -0.24, "zero_point_shift_meV": -66, "shift_at_300_K_meV": -106}, "frohlich_coupling": {"hole": 0.61, "electron": 0.33}, "frohlich_binding_meV": {"hole": 18, "electron": 10}, "frohlich_mass_m_e": {"hole": 0.88, "electron": 0.25}, "mean_electronic_permittivity": 7.5, "mean_static_permittivity": 9.6, "mean_polar_phonon_meV": 30, "mean_phonon_meV": 26, "rms_displacement_along_one_axis_pm": {"P": {"0 K": 4.6, "300 K": 8.7}, "S": {"0 K": 5.2, "300 K": 10.7}, "Cu": {"0 K": 5.5, "300 K": 13.3}, "Ag": {"0 K": 5.4, "300 K": 16.4}}, "volume_change_in_a_learned_potential_percent": {"0 K": 0.63, "300 K": 1.09}, "axes_change_at_300_K_in_a_learned_potential_percent": {"a": 0.21, "b": 0.35, "c": 0.53}}, "measured": ["Measured on Ag1.5Cu1.5PS4 (alloy, Pmn21): band gap 2.37 eV (diffuse reflectance)."], "ground_state": {"method": "r²SCAN", "program": "our DFT code", "energy_above_hull_meV_per_atom": 6, "band_gap_eV": 1.46, "magnetic_order": "none"}, "notes_on_the_results": {"notes": ["A second learned potential, PET-MAD, gives its own expansion, likewise of a structure that it relaxed, which moves the gap by −24 meV at 0 K and −45 meV at 300 K, with a slope of −0.110 meV/K.", "Halving that mesh moves the shifts at 0 and 300 K by 8 and 0 meV, and the slope by 0.04 meV/K.", "In VASP's runs for the vibrations, the gap between the wave vectors of the ground state's edges is 1.49 eV before any shift.", "The real gap of some compounds of Cu or Ag widens with warming. If this is such a crystal, even the slope's sign may be wrong. After our tests, and with our DFT code, this method gave PbTe +0.03 meV/K in all and −0.08 at a fixed lattice, against a measured +0.3 to +0.5 (quoted in arXiv:1809.02643)."]}, "run_times": {"this_property": ["Our DFT code, r²SCAN single point (16 atoms, 54 k-points): 33 s on 4 vCPUs (AMD EPYC).", "Our DFT code, r²SCAN single point, 4 runs (16 atoms, 120 k-points): 18 to 23 s each on 16 vCPUs (AMD EPYC), summing to 82 s.", "Our DFT code, r²SCAN DFPT permittivity and Born charges with their ground state (16 atoms, 54 k-points, further k-points of its own for the field's response): 1.7 min on 16 vCPUs (AMD EPYC).", "The learned potential PET-OMAD, relaxation, and quasi-harmonic phonons in supercells (16-atom unit cell): 2.8 min on 16 vCPUs (AMD EPYC).", "Our DFT code, r²SCAN single point with band energies, 4 runs (16 atoms, 36 k-points, bands at 37 k-points): 13 to 17 s each on 16 vCPUs (AMD EPYC), summing to 62 s.", "Our DFT code, r²SCAN single point with band energies, 2 runs (16 atoms, 36 k-points, bands at 7 k-points): 22 to 23 s each on 4 vCPUs (AMD EPYC).", "The learned potential PET-MAD, relaxation, and quasi-harmonic phonons in supercells (16-atom unit cell): 3.5 min on 16 vCPUs (AMD EPYC).", "Our DFT code, r²SCAN single point, 3 runs (16 atoms, 120 k-points): 15 to 19 s each on 16 vCPUs (AMD EPYC), summing to 50 s.", "Our DFT code, r²SCAN single point with band energies, 3 runs (16 atoms, 36 k-points, bands at 37 k-points): 12 to 13 s each on 16 vCPUs (AMD EPYC), summing to 38 s."]}}